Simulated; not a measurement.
{"formula": "BaPt3Ga2", "space_group": "P6/mmm", "property": "orbital make-up of the electronic states", "method": {"name": "r²SCAN, with Löwdin's projections of the states", "program": "our DFT code", "known_error": "In our tests on 61 crystals, our DFT code and VASP agreed within 0.05 eV on a centre and 1 point on a share nine times in ten, but another choice of orbitals often changes a share by 10 to 60% of itself, and typically moves a centre by 0.1 eV, or by 0.3 for an early metal's d and 0.7 for a metal's p."}, "notes": ["Our DFT code projects the states on free atoms' orbitals, made orthogonal by Löwdin's method, and our own script averages over energy, so counts and shares are approximate.", "A shell's centre is the mean energy of the middle 80% of its filled states, over all its element's atoms, and its marks are the means around their 10% and 90% points. Its count includes its share of the bonds, so a formally empty shell has one too.", "Energies are from the Fermi level, and states are counted down to −12 eV, or −17 for Ba 5p, Ga 4s and Ga 4p. A shell may have gaps between its marks, so its centre is a mean and needn't be a level. Weight in a distant band can pull a mark far out, and the centre too.", "Densities of states are of both spins, and are converged to about 5%, except beside narrow peaks and in dips. Those at the Fermi level are averaged over about 0.1 eV, so beside a steep edge they take in its tail.", "The rest of the states lies in shells that aren't named, such as most elements' outer s, or in no orbital, as between the atoms. Most metals' empty p shells aren't projected on, so their neighbours' counts and shares take in part of that weight.", "The empty d shell of Ba is projected on for the shares, and not for the counts.", "The d shell of Ba is wide enough to take in part of the neighbours' states, so its weight at the Fermi level can be too high.", "These states are calculated without spin–orbit coupling, which would split Ba 5p and Pt 5d."], "values": {"filled_shells": {"Ba 5p": {"electrons_per_atom": 5.9, "centre_eV": -13.61, "lower_mark_eV": -13.9, "upper_mark_eV": -11.8}, "Pt 5d": {"electrons_per_atom": 9.1, "centre_eV": -3.63, "lower_mark_eV": -5.6, "upper_mark_eV": -2.1}, "Ga 4s": {"electrons_per_atom": 1.3, "centre_eV": -7.23, "lower_mark_eV": -9.7, "upper_mark_eV": -1.9}, "Ga 4p": {"electrons_per_atom": 2.3, "centre_eV": -4.0, "lower_mark_eV": -8.4, "upper_mark_eV": -0.7}}, "states_at_the_fermi_level_per_eV_per_atom": 0.27, "mean_states_per_eV_per_atom_in_ranges_from_the_fermi_level": {"−1.5 to 0 eV": 0.33, "−0.3 to 0 eV": 0.26, "0 to 0.3 eV": 0.32, "0 to 1.5 eV": 0.46}, "shares_at_the_fermi_level_percent": {"Ga 4p": 30, "Pt 5d": 28, "Ba 5d": 18, "Ga 4s": 6, "the rest": 18}, "states_at_the_fermi_level_per_eV_per_atom_of_its_element": {"Ba 5d": 0.3, "Pt 5d": 0.15, "Ga 4s": 0.053, "Ga 4p": 0.24}}, "structure": {"cell": {"a": 5.785, "c": 3.96}, "sites": [["Ba", "1a", 0, 0, 0], ["Pt", "3g", 0.5, 0, 0.5], ["Ga", "2c", "1/3", "2/3", 0]], "relaxed_in": "r²SCAN", "starting_structure": "a calculated one from the Open Quantum Materials Database"}, "ground_state": {"method": "r²SCAN", "program": "our DFT code", "energy_above_hull_meV_per_atom": 0, "magnetic_order": "none"}, "notes_on_the_results": {"notes": ["Within 1.5 eV of the Fermi level the density of states, per eV and atom and averaged over about 0.1 eV, is highest (0.71) at +0.75 eV. Within 1.5 eV of the Fermi level it is lowest (0.26) at −0.10 eV."]}, "run_times": {"this_property": ["Our DFT code, r²SCAN single point with density of states, 2 runs (6 atoms, 441 k-points, 2,873-point k-mesh for the density of states): 25 to 27 s each on 4 vCPUs (AMD EPYC).", "Of these, the runs added for the analysis of the shells (methods run: r²SCAN) used 1.7 vCPU-minutes.", "Of these, the runs added for the analysis of the Fermi level (methods run: r²SCAN) used 1.8 vCPU-minutes.", "A calculation may also rest on runs that weren't added for it."]}}